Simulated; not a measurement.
{"formula": "Mn3Ru3ZnP4", "space_group": "P-6m2", "property": "Bader charges", "method": {"name": "r²SCAN, with Bader's analysis of the density", "program": "our DFT code", "known_error": "In our tests on over 100 crystals, our DFT code's and VASP's mean charges of an element differed by 0.01 e in the median, and by about 0.3 e at most, in perchlorates, where our DFT code's match a calculation with all the electrons."}, "notes": ["Sites are numbered by element in the order of the structure's list, and are given only where an element's atoms differ by 0.05 e or more.", "A Bader charge is not an oxidation state: in a salt it's usually smaller, and in an alloy it also counts how the atoms share the space.", "Our own script averages the atoms' charges, and gives any maximum of the density on a bond between two like atoms of a non-metal or metalloid to those atoms.", "Electrons between the atoms, as in an electride, count as an atom's unless the density has a maximum there.", "The remaining notes are on the crystal's structure and ground state.", "r²SCAN can give a metal moments that are too large, or that the real one lacks, and can choose the wrong order."], "values": {"mean_charges_e": {"Mn": 0.8, "Ru": -0.15, "Zn": 0.72, "P": -0.66}, "charges_of_unlike_sites_e": {"P1": -0.45, "P2": -0.74}, "mean_basin_volumes_Å3": {"Mn": 10.0, "Ru": 15.3, "Zn": 11.6, "P": 14.8}}, "structure": {"cell": {"a": 7.172, "c": 3.29}, "sites": [["Mn", "3j", 0.5433, 0.4567, 0], ["Ru", "3k", 0.1959, 0.8041, 0.5], ["Zn", "1a", 0, 0, 0], ["P", "1c", "1/3", "2/3", 0], ["P", "3k", 0.8244, 0.1756, 0.5]], "relaxed_in": "r²SCAN", "starting_structure": "a calculated one from the Open Quantum Materials Database"}, "ground_state": {"method": "r²SCAN", "program": "our DFT code", "energy_above_hull_meV_per_atom": 67, "magnetic_order": "antiferromagnetic"}, "run_times": {"this_property": ["Our DFT code, r²SCAN single point with Bader charges (22 atoms, 392 k-points, spin-polarised): 86 s on 16 vCPUs (AMD EPYC)."]}}